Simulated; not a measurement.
{"formula": "CaBiGaB2O7", "space_group": "Cmm2", "property": "band gap under pressure", "method": {"name": "r²SCAN, from cells of slightly less and more volume with the shape and atoms relaxed, at 0 K", "program": "dft", "known_error": "In our tests of r²SCAN on nine mostly stiff crystals without moments, the gap's dE/d ln V was on average 1.0 eV from the measured one and its dE/dP 7 meV per GPa, though a soft crystal's error per GPa can be many times that."}, "notes": ["The slopes leave out spin–orbit coupling, which can change them.", "The remaining notes are on the crystal's structure and ground state.", "With spin–orbit coupling a gap in r²SCAN is usually too narrow, so it needn't be nearer the real one than the gap without."], "caution": "Some of these results are doubtful; see the notes after them.", "structure": {"cell": {"a": 10.483, "b": 10.482, "c": 4.794}, "sites": [["Ca", "4e", 0, 0.1622, 0], ["Bi", "4d", 0.3326, 0, 0.0084], ["Ga", "4c", 0.25, 0.25, 0.5054], ["B", "4d", 0.1311, 0, 0.4488], ["B", "4e", 0, 0.3646, 0.5611], ["O", "2a", 0, 0, 0.3476], ["O", "2b", 0, 0.5, 0.6568], ["O", "4d", 0.1448, 0, 0.7445], ["O", "4e", 0, 0.3501, 0.2695], ["O", "8f", 0.1146, 0.3068, 0.7131], ["O", "8f", 0.1923, 0.1141, 0.2986]], "relaxed_in": "r²SCAN", "starting_structure": "a calculated one from the Materials Project"}, "values": {"gap_slope_with_pressure_meV_per_GPa": 5.9, "gap_slope_with_log_volume_eV": -0.91, "least_direct_gap_slope_with_log_volume_eV": null, "hydrostatic_bulk_modulus_GPa": 152}, "ground_state": {"method": "r²SCAN", "program": "dft", "energy_above_hull_meV_per_atom": 2, "band_gap_eV": 4.17, "band_gap_with_spin_orbit_eV": 3.52, "magnetic_order": "none"}, "notes_on_the_results": {"notes": ["With 2% less and more volume (steps of 0.02 in ln V), and the shape and atoms relaxed, the pressure changes by +3.17 and −2.93 GPa, which is a bulk modulus of 152 GPa. Each 1% of volume changes a by 0.27%, b by 0.33% and c by 0.40%.", "The r²SCAN gap changes by +17 meV when squeezed and by −20 meV when stretched, so dE/d ln V is −0.91 eV and dE/dP is 5.9 meV per GPa.", "The least direct gap changes by +5 meV when squeezed and by −65 meV when stretched. Those make no single slope. The squeezed side alone gives a dE/d ln V of −0.27 eV and the stretched side −3.24, and neither counts as a result.", "A slope of under 1 eV in the volume is within the method's error, so even its sign is unsure.", "The remaining notes are on the crystal's structure and ground state.", "Without spin–orbit coupling, a wide gap in r²SCAN of an oxide of Bi is typically within about 10% of the measured edge of absorption."]}, "run_times": {"this_property": ["r²SCAN relaxation in a fixed cell, 6 runs (24 atoms, 144 k-points): from 15 s (3 steps) to 49 s (6 steps) on 16 vCPUs (AMD EPYC), summing to 3.7 min.", "r²SCAN single point with band energies, 3 runs (24 atoms, 45 k-points, bands at 19 k-points): 27 to 30 s each on 4 vCPUs (AMD EPYC), summing to 85 s.", "Together these used 64 vCPU-minutes."]}}